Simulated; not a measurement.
{"material": "amorphous SiO₂/largely crystalline HfO₂ with an oxide layer of 75% Tm and 25% In", "family": "dipole layers between amorphous silica and largely crystalline hafnia", "design": {"dopant": "Tm", "codopant": "In", "share": 25}, "added_cations_1e14_per_cm2": {"In": 1.81, "Tm": 5.44}, "method": "Learned potentials made this structure. NEP89 quenched the two films, and PET-MAD relaxed them, and then, with every mass set to 25 u, melted the middle of the stack at 5000 K, held it at 3200 K for 4.5 ps, cooled it to 1400 K in 9 ps and then to 100 K, and relaxed it. r²SCAN in our DFT code at 500 eV (PAW, Γ point, dipole correction) then relaxed it for up to 12 steps, towards 0.12 eV/Å. Atoms tagged 0 stayed where the potentials put them, and those tagged 2 moved as one body. The undoped stacks' and crystalline oxides' values were calculated beforehand in our DFT code, with the same PAW files. A threshold shift is the vacuum step of a blank, which is the same stack with a layer of HfO₂, less this stack's. The learned potential is poor for open 4f shells, so it melted Lu in place of Tm, and only the DFT relaxation tells the two apart. There Tm is trivalent, with its 4f electrons held in the core, so their levels are left out of the gap.", "check_against_measurements": "This method missed its check: for six elements, differences between mean shifts were 0.32 V off, where 0.25 was allowed and predicting no change gives 0.44. That supports a large change's direction, and not its size. The other quantities are unchecked. No measured shift was compared for In. No measured shift was compared for Tm.", "limits": "There is no silicon channel, gate metal or fixed charge, and the layer was put at the interface by hand. The potentials have no explicit long-range electrostatics. PET-MAD's energies favour large dipoles more than r²SCAN's do, so it probably exaggerates differences between layers. The slab's free faces can set its gap. The melt's height is fixed by an assumed volume for each oxide, which the added thickness mostly repeats.", "note": "This is one small glass. Its step scatters from glass to glass by 0.6 to 1.2 V, depending on the layer, so only the mean of many is a prediction. A state's shares are as our DFT code divides it among the atoms, and another division would give other shares.", "caution": "Some of these results are doubtful; see the notes after them.", "zero_of_the_shifts": "The blank only adds HfO₂ to HfO₂, which should shift nothing, yet its vacuum step lies 0.26 ± 0.05 V from that of the stack with no layer, for an unknown cause. So the zero of these shifts is unsure by about that much, and those from the blank were mostly more negative than the measured ones. This layer's mean shift is negative from the blank and positive from the stack with no layer, so the calculation doesn't show which way it moves a threshold.", "threshold_shift_of_all_cells_V": {"mean": -0.171, "standard_error": 0.075, "cells": 128, "mean_from_the_stack_with_no_layer": 0.094}, "r2SCAN": {"vacuum_step_hafnia_less_silica_eV": -1.284, "slab_gap_eV": 3.582, "highest_filled_state_shares": {"O": 0.95, "Si": 0.02, "Hf": 0.0, "Tm": 0.03, "In": 0.0}, "lowest_empty_state_shares": {"O": 0.55, "Si": 0.02, "Hf": 0.15, "Tm": 0.04, "In": 0.24}, "threshold_shift_V": 0.487, "largest_force_left_eV_per_angstrom": 0.115, "dopants": {"In": {"effective_coordination_number": 5.25, "oxygen_bond_angstrom": 2.155, "share_of_its_oxygens_on_Si": 0.27, "share_of_its_oxygens_on_Hf": 0.82}, "Tm": {"effective_coordination_number": 4.54, "oxygen_bond_angstrom": 2.162, "share_of_its_oxygens_on_Si": 0.67, "share_of_its_oxygens_on_Hf": 0.33}}, "Si_O_Si_bridges": 41, "oxygens_on_one_Si": 14, "O_O_bonds": 0}, "structure_from_the_learned_potentials": {"cell_angstrom": [10.5, 10.5, 29.0], "elements": "O Si O O Si O O O Si O O O Si Si O O Si O O Si Si Si O O O O O O O Si Si O O Si O Si Si O Si O O O O O O O Si O O Si O Si O Si O Si O O O Si O O O Si O O Si Si O O O O O O Hf O O Hf O Hf O Hf O O Hf O O O O O O Hf O O Hf Hf O O Hf O Hf O O O O O O Hf Hf Hf O Hf O Hf Hf O Hf O O O O Hf O O O Hf Hf O O Hf O O O Hf O O Hf O O O Hf O O O O Tm O In O O Tm O O Tm O O O Tm Tm Tm O O In O", "tags": "11101001111001111000000001101101110011010000100011111010011010010000101122212222121121212211212111112211211111222112112211221221122212111222122111111111111111111111", "positions_angstrom": [[9.291, 9.559, 10.492], [0.635, 2.1, 11.791], [5.941, 6.093, 9.203], [5.727, 4.44, 7.293], [1.96, 8.807, 13.469], [9.86, 3.636, 5.893], [4.069, 10.345, 7.632], [5.233, 0.27, 18.284], [5.594, 3.783, 13.533], [6.872, 3.748, 9.613], [0.385, 8.572, 13.108], [3.89, 1.062, 5.289], [5.192, 7.603, 6.077], [6.343, 1.089, 12.398], [0.862, 5.555, 10.424], [3.196, 5.785, 9.11], [1.658, 6.35, 9.265], [2.062, 2.992, 5.642], [9.553, 6.292, 6.051], [6.739, 4.906, 8.451], [4.602, 10.347, 6.087], [10.162, 10.208, 6.519], [0.714, 2.523, 7.829], [4.682, 3.587, 5.205], [3.867, 2.398, 7.548], [2.403, 10.317, 13.655], [0.983, 5.786, 13.256], [0.279, 1.008, 5.722], [8.722, 2.039, 9.016], [8.477, 8.65, 9.439], [3.622, 2.554, 5.928], [1.788, 7.873, 9.825], [4.754, 0.886, 12.097], [3.768, 7.822, 15.562], [6.201, 0.14, 6.254], [4.479, 6.776, 8.921], [2.96, 8.399, 10.811], [0.554, 1.594, 10.257], [4.22, 1.172, 8.574], [2.794, 9.987, 10.891], [7.399, 4.626, 5.317], [4.439, 8.884, 5.379], [8.222, 4.952, 7.764], [5.248, 6.187, 5.283], [5.867, 1.392, 8.899], [1.017, 6.368, 7.759], [5.783, 4.693, 5.7], [9.318, 7.638, 8.387], [9.265, 5.856, 12.129], [0.252, 5.232, 11.914], [3.456, 1.587, 9.891], [3.315, 0.924, 11.357], [10.327, 1.184, 12.794], [8.778, 4.847, 6.218], [7.017, 10.331, 13.173], [7.301, 9.563, 6.757], [8.658, 9.953, 5.978], [0.193, 3.622, 11.928], [2.277, 1.947, 12.117], [10.303, 7.266, 7.143], [7.218, 1.471, 11.09], [10.142, 0.188, 8.073], [4.367, 7.405, 7.448], [7.18, 2.112, 9.579], [7.586, 9.566, 8.359], [0.325, 8.695, 6.489], [10.347, 1.604, 8.841], [0.586, 2.57, 6.214], [6.474, 2.368, 13.401], [6.732, 8.081, 6.354], [7.542, 7.741, 10.379], [4.354, 7.895, 10.118], [8.784, 9.425, 21.78], [5.284, 6.702, 21.98], [1.785, 8.176, 23.366], [7.044, 0.096, 20.142], [3.526, 1.78, 23.789], [0.031, 0.34, 22.259], [5.277, 4.173, 21.783], [0.031, 5.589, 22.266], [8.779, 2.505, 18.074], [5.286, 8.176, 23.37], [7.086, 5.353, 20.091], [8.846, 9.067, 14.629], [7.032, 0.338, 22.267], [3.694, 8.09, 19.809], [7.03, 1.778, 23.794], [6.833, 0.569, 16.131], [0.034, 9.471, 23.733], [1.782, 6.702, 21.978], [6.771, 8.16, 19.444], [8.81, 3.863, 19.642], [1.781, 1.452, 21.973], [8.732, 10.482, 18.158], [8.778, 2.925, 23.37], [1.882, 9.272, 19.68], [3.458, 0.127, 20.131], [0.027, 2.756, 20.033], [7.111, 1.35, 18.391], [1.778, 10.486, 18.11], [1.778, 2.924, 23.367], [7.037, 9.472, 23.743], [3.473, 5.314, 20.122], [5.068, 8.5, 14.849], [3.534, 7.032, 23.789], [8.709, 5.186, 18.019], [3.701, 1.464, 16.238], [5.375, 4.027, 19.553], [6.996, 9.352, 15.119], [3.374, 6.588, 18.485], [0.031, 1.777, 23.79], [3.532, 5.589, 22.264], [8.783, 6.702, 21.979], [3.347, 1.326, 18.192], [1.759, 3.875, 19.6], [8.781, 1.455, 21.977], [0.015, 6.271, 18.004], [1.656, 2.524, 18.075], [3.536, 9.474, 23.741], [0.035, 7.03, 23.794], [7.015, 2.783, 19.919], [8.646, 9.254, 19.671], [5.289, 9.423, 21.784], [5.282, 1.451, 21.98], [9.129, 7.63, 18.633], [8.785, 8.176, 23.367], [7.031, 5.587, 22.268], [5.747, 2.874, 17.772], [7.024, 7.505, 16.486], [3.531, 0.338, 22.264], [7.022, 4.22, 23.744], [1.788, 9.423, 21.78], [3.67, 2.86, 19.549], [5.278, 2.926, 23.369], [2.297, 8.043, 14.898], [0.02, 10.177, 20.111], [5.215, 9.426, 19.722], [8.773, 4.175, 21.786], [7.036, 7.028, 23.795], [1.779, 4.173, 21.784], [7.223, 6.565, 18.3], [0.024, 4.22, 23.74], [3.527, 4.223, 23.741], [1.918, 5.223, 17.88], [6.288, 4.263, 14.973], [7.236, 6.248, 11.711], [2.843, 7.946, 12.355], [6.053, 6.299, 15.04], [7.399, 7.06, 13.672], [0.076, 5.286, 19.937], [1.816, 5.246, 15.145], [1.408, 7.593, 18.734], [4.197, 3.146, 14.067], [2.528, 1.811, 14.462], [0.054, 6.311, 15.978], [3.762, 8.078, 17.148], [3.95, 6.173, 15.37], [9.645, 7.085, 14.131], [9.269, 9.961, 12.534], [5.583, 2.275, 15.776], [5.286, 5.695, 18.213], [5.715, 4.9, 12.431], [10.487, 1.282, 18.438], [1.358, 3.328, 15.04]]}, "structure_after_r2SCAN": {"cell_angstrom": [10.5, 10.5, 29.0], "elements": "O Si O O Si O O O Si O O O Si Si O O Si O O Si Si Si O O O O O O O Si Si O O Si O Si Si O Si O O O O O O O Si O O Si O Si O Si O Si O O O Si O O O Si O O Si Si O O O O O O Hf O O Hf O Hf O Hf O O Hf O O O O O O Hf O O Hf Hf O O Hf O Hf O O O O O O Hf Hf Hf O Hf O Hf Hf O Hf O O O O Hf O O O Hf Hf O O Hf O O O Hf O O Hf O O O Hf O O O O Tm O In O O Tm O O Tm O O O Tm Tm Tm O O In O", "tags": "11101001111001111000000001101101110011010000100011111010011010010000101122212222121121212211212111112211211111222112112211221221122212111222122111111111111111111111", "positions_angstrom": [[9.362, 9.559, 10.424], [0.626, 1.986, 11.781], [5.956, 6.103, 9.211], [5.727, 4.44, 7.293], [2.01, 8.671, 13.479], [9.86, 3.636, 5.893], [4.069, 10.345, 7.632], [5.315, -0.083, 17.994], [5.381, 3.742, 13.412], [6.881, 3.764, 9.631], [0.453, 8.427, 13.075], [3.89, 1.062, 5.289], [5.192, 7.603, 6.077], [6.294, 0.964, 12.287], [0.854, 5.326, 10.293], [3.228, 5.742, 9.086], [1.667, 6.24, 9.245], [2.062, 2.992, 5.642], [9.553, 6.292, 6.051], [6.739, 4.906, 8.451], [4.602, 10.347, 6.087], [10.162, 10.208, 6.519], [0.714, 2.523, 7.829], [4.682, 3.587, 5.205], [3.867, 2.398, 7.548], [2.44, 10.185, 13.607], [1.012, 5.65, 13.09], [0.279, 1.008, 5.722], [8.728, 2.064, 9.001], [8.496, 8.658, 9.42], [3.622, 2.554, 5.928], [1.739, 7.708, 9.93], [4.73, 0.634, 11.985], [3.802, 7.777, 15.644], [6.201, 0.14, 6.254], [4.479, 6.776, 8.921], [2.931, 8.305, 10.836], [0.555, 1.504, 10.247], [4.22, 1.172, 8.574], [2.647, 9.883, 10.859], [7.399, 4.626, 5.317], [4.439, 8.884, 5.379], [8.222, 4.952, 7.764], [5.248, 6.187, 5.283], [5.864, 1.429, 8.877], [1.017, 6.368, 7.759], [5.783, 4.693, 5.7], [9.318, 7.638, 8.387], [9.252, 5.735, 11.987], [0.234, 5.083, 11.788], [3.428, 1.5, 9.889], [3.26, 0.782, 11.321], [10.376, 1.056, 12.815], [8.778, 4.847, 6.218], [7.026, 10.252, 13.08], [7.301, 9.563, 6.757], [8.658, 9.953, 5.978], [0.121, 3.484, 11.882], [2.27, 1.841, 12.094], [10.303, 7.266, 7.143], [7.215, 1.427, 11.045], [10.142, 0.188, 8.073], [4.367, 7.405, 7.448], [7.186, 2.116, 9.558], [7.586, 9.566, 8.359], [0.325, 8.695, 6.489], [10.347, 1.604, 8.841], [0.586, 2.57, 6.214], [6.222, 2.294, 13.241], [6.732, 8.081, 6.354], [7.574, 7.767, 10.391], [4.333, 7.888, 10.105], [8.853, 8.953, 21.425], [5.354, 6.23, 21.624], [1.854, 7.704, 23.01], [7.096, -0.361, 19.797], [3.595, 1.308, 23.434], [0.1, -0.132, 21.904], [5.347, 3.701, 21.427], [0.1, 5.117, 21.91], [8.858, 2.069, 17.752], [5.356, 7.704, 23.014], [7.183, 4.904, 19.761], [8.896, 8.886, 14.497], [7.101, -0.134, 21.911], [3.719, 7.571, 19.617], [7.099, 1.306, 23.439], [6.902, 0.359, 15.909], [0.104, 8.999, 23.377], [1.851, 6.23, 21.622], [6.849, 7.714, 19.166], [8.892, 3.416, 19.301], [1.85, 0.98, 21.618], [8.768, 10.03, 17.795], [8.848, 2.453, 23.015], [1.959, 8.814, 19.322], [3.518, -0.346, 19.764], [0.113, 2.312, 19.679], [7.177, 0.931, 18.098], [1.832, 10.069, 17.763], [1.848, 2.452, 23.011], [7.107, 9.0, 23.387], [3.54, 4.868, 19.735], [5.077, 8.27, 14.762], [3.603, 6.56, 23.434], [8.793, 4.754, 17.683], [3.809, 1.184, 15.971], [5.461, 3.617, 19.24], [7.058, 9.13, 14.956], [3.484, 6.164, 18.131], [0.1, 1.305, 23.435], [3.601, 5.117, 21.909], [8.852, 6.23, 21.623], [3.422, 0.889, 17.911], [1.842, 3.436, 19.242], [8.85, 0.983, 21.621], [0.095, 5.85, 17.725], [1.738, 2.096, 17.728], [3.606, 9.002, 23.385], [0.105, 6.558, 23.438], [7.104, 2.346, 19.632], [8.698, 8.835, 19.339], [5.359, 8.951, 21.429], [5.351, 0.979, 21.625], [9.222, 7.177, 18.396], [8.854, 7.704, 23.011], [7.1, 5.115, 21.912], [5.865, 2.56, 17.515], [7.109, 7.261, 16.292], [3.6, -0.134, 21.908], [7.091, 3.748, 23.388], [1.857, 8.951, 21.424], [3.744, 2.415, 19.237], [5.348, 2.454, 23.013], [2.349, 7.971, 14.943], [0.09, 9.732, 19.759], [5.23, 8.917, 19.312], [8.842, 3.703, 21.43], [7.105, 6.556, 23.439], [1.848, 3.701, 21.428], [7.333, 6.146, 18.019], [0.093, 3.748, 23.384], [3.596, 3.751, 23.385], [1.989, 4.798, 17.537], [6.176, 4.166, 14.813], [7.198, 6.144, 11.562], [2.94, 7.844, 12.382], [5.988, 6.187, 14.875], [7.364, 6.974, 13.52], [0.163, 4.844, 19.621], [1.882, 4.992, 14.972], [1.529, 7.18, 18.3], [3.957, 3.229, 13.989], [2.419, 1.67, 14.403], [0.108, 6.047, 15.73], [3.98, 8.098, 17.225], [3.894, 6.104, 15.698], [9.667, 6.886, 13.986], [9.321, 9.83, 12.48], [5.649, 2.062, 15.539], [5.405, 5.319, 17.93], [5.547, 4.894, 12.349], [10.556, 0.836, 18.078], [1.171, 3.151, 14.923]]}, "notes_on_the_results": {"known_limit": "Where our DFT code holds a lanthanide's 4f shell in the core, it uses pslibrary's PAW files with an added f projector. That projector was set by agreement with VASP, so a repeat in VASP isn't wholly independent. "}, "run_times": ["melt and quench of 2 cells with the learned potential PET-MAD, 64 runs (164 atoms): 2,062 to 6,628 s each on 4 vCPUs (AMD EPYC, Intel Xeon).", "r²SCAN relaxation in our DFT code, 128 runs (164 atoms): 166 to 1,168 s each on 16 vCPUs (AMD EPYC, Intel Xeon).", "HSE06 single point in our DFT code, 4 runs (164 atoms): 522 to 1,091 s each on 16 vCPUs (AMD EPYC, Intel Xeon)."]}